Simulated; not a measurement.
{"formula": "YTaO4", "space_group": "P2_1/c", "property": "Seebeck coefficient against doping and temperature", "of": {"carriers": "holes"}, "method": {"name": "Boltzmann equation at a constant relaxation time, on r²SCAN's bands with spin–orbit coupling", "program": "The DFT code and BoltzTraP2 26.3.1", "known_error": "In our only tests with gaps over 1 eV in r²SCAN, on three oxides and TiCoSb, whose gaps reach 2.2 eV, it fell short of all 14 measured coefficients, typically by a third."}, "notes": ["BoltzTraP2 interpolated the bands from 317 k-points that symmetry leaves distinct, and misses further points near the edges by about 1 meV.", "Each mass is that of one parabolic band with as many holes and the same conductivity or Seebeck coefficient.", "The values without an axis are for grains of all orientations side by side. In so low a symmetry the axes are the conductivity's principal ones, which are found anew at each doping and temperature.", "While one sign of carrier conducts, the coefficient depends on how the relaxation time changes with energy, and not on its length. The second set of values has scattering in proportion to the density of states, which in doped crystals missed measurements by more, nearly always falling short, and sometimes had the wrong sign.", "Doping only moves the Fermi level in the static crystal's bands, which is crude at 10²¹ per cm³. Phonon drag and polarons are left out, and whether the crystal can be so doped or so heated isn't calculated.", "The remaining notes are on the crystal's structure and ground state.", "In a wide-gap oxide of Ti, V, Nb, Ta, Mo or W, the gap in r²SCAN is typically 0 to 15% below the measured edge of absorption, by our tests."], "caution": "Some of these results are doubtful; see the notes after them.", "structure": {"cell": {"a": 5.847, "b": 4.958, "c": 5.769, "beta": 110.11}, "sites": [["Y", "2a", 0, 0, 0], ["Ta", "2d", 0.5, 0, 0.5], ["O", "4e", 0.1766, 0.1584, 0.3821], ["O", "4e", 0.3793, 0.715, 0.6844]], "relaxed_in": "r²SCAN", "starting_structure": "a calculated one from the Alexandria database"}, "values": {"net_doping_per_cm3": [1e+18, 1e+19, 1e+20, 1e+21], "seebeck_coefficient_microvolt_per_K": {"300 K": [653, 455, 261, 93], "600 K": [733, 535, 338, 148], "900 K": [775, 577, 379, 185]}, "seebeck_coefficient_with_scattering_by_density_of_states_microvolt_per_K": {"300 K": [605, 407, 217, 77], "600 K": [698, 500, 304, 125], "900 K": [740, 542, 345, 152]}, "seebeck_coefficient_by_axis_microvolt_per_K": {"best conducting": {"300 K": [659, 461, 267, 96], "600 K": [737, 538, 341, 148], "900 K": [774, 575, 377, 181]}, "second": {"300 K": [655, 457, 263, 96], "600 K": [737, 539, 341, 151], "900 K": [778, 579, 381, 186]}, "third": {"300 K": [628, 430, 234, 66], "600 K": [706, 508, 312, 134], "900 K": [773, 575, 379, 201]}}, "conductivity_over_relaxation_time_1e18_per_ohm_m_s": {"300 K": [0.0096, 0.096, 0.96, 9.7], "600 K": [0.0096, 0.096, 0.96, 9.5], "900 K": [0.0092, 0.092, 0.92, 8.9]}, "conductivity_over_relaxation_time_by_axis_1e18_per_ohm_m_s": {"best conducting": {"300 K": [0.013, 0.13, 1.3, 14], "600 K": [0.013, 0.13, 1.3, 13], "900 K": [0.013, 0.13, 1.3, 12]}, "second": {"300 K": [0.012, 0.12, 1.2, 13], "600 K": [0.012, 0.12, 1.2, 12], "900 K": [0.012, 0.12, 1.2, 12]}, "third": {"300 K": [0.0041, 0.041, 0.4, 2.9], "600 K": [0.0032, 0.032, 0.32, 2.7], "900 K": [0.0029, 0.029, 0.28, 2.6]}}, "fermi_level_below_the_valence_band_top_eV": {"300 K": [-0.13, -0.07, -0.01, 0.1], "600 K": [-0.31, -0.2, -0.07, 0.08], "900 K": [-0.52, -0.34, -0.16, 0.05]}, "conductivity_mass_in_electron_masses": {"300 K": [2.9, 2.9, 2.9, 2.9], "600 K": [2.9, 2.9, 2.9, 3.0], "900 K": [3.1, 3.1, 3.1, 3.2]}, "seebeck_mass_in_electron_masses": {"300 K": [3.4, 3.4, 3.4, 3.3], "600 K": [3.2, 3.2, 3.2, 3.0], "900 K": [3.0, 3.0, 2.9, 2.8]}, "highest_power_factor_over_relaxation_time_1e10_W_per_m_K2_s": {"300 K": 9.3, "600 K": 21, "900 K": 31}, "doping_at_that_power_factor_per_cm3": {"300 K": 5e+20, "600 K": 9e+20, "900 K": 1e+21}, "seebeck_coefficient_at_that_power_factor_microvolt_per_K": {"300 K": 138, "600 K": 160, "900 K": 185}, "gap_of_these_bands_eV": 3.25}, "ground_state": {"method": "r²SCAN", "program": "dft", "energy_above_hull_meV_per_atom": 83, "magnetic_order": "none"}, "notes_on_the_results": {"notes": ["The bands have a gap of 3.25 eV, against a gap of 3.27 eV without spin–orbit coupling.", "Within 0.3 eV of their top, the valence bands have maxima at Γ (one valley) and at Γ (one valley, 0.28 eV lower).", "The highest power factor is sought among the dopings of 10¹⁷ to 10²¹ per cm³ that give the coefficient the carriers' own sign, and leave the Fermi level within 0.5 eV of the gap. At 900 K it is still rising at one of those limits.", "The remaining notes are on the crystal's structure and ground state.", "The crystal lies 83 meV per atom above another structure of this formula, a measured one (COD 1535553) in space group P2/c."]}, "run_times": {"this_property": ["r²SCAN+SOC single point with band energies, 3 runs (12 atoms, 60 k-points): from 15 s (bands at 75 k-points) to 35 s (bands at 127 k-points) on 16 vCPUs (Intel Xeon), summing to 71 s.", "BoltzTraP2, band interpolation and Boltzmann transport (12 atoms, 10 bands, 317 irreducible k-points): 6 s on 4 vCPUs (AMD EPYC).", "BoltzTraP2, band interpolation and search for valleys (12 atoms, 10 bands, 317 irreducible k-points): 2 s on 4 vCPUs (AMD EPYC).", "Together these used 19 vCPU-minutes."]}}